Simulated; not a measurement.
{"formula": "Mn2Pd3Zn", "space_group": "P2/m", "property": "Bader charges", "method": {"name": "r²SCAN, with Bader's analysis of the density", "program": "our DFT code", "known_error": "In our tests on over 100 crystals, our DFT code's and VASP's mean charges of an element differed by 0.01 e in the median, and by about 0.3 e at most, in perchlorates, where our DFT code's match a calculation with all the electrons."}, "notes": ["Sites are numbered by element in the order of the structure's list, and are given only where an element's atoms differ by 0.05 e or more.", "A Bader charge is not an oxidation state: in a salt it's usually smaller, and in an alloy it also counts how the atoms share the space.", "Our own script averages the atoms' charges, and gives any maximum of the density on a bond between two like atoms of a non-metal or metalloid to those atoms.", "Electrons between the atoms, as in an electride, count as an atom's unless the density has a maximum there.", "The remaining notes are on the crystal's structure and ground state.", "r²SCAN can give a metal moments that are too large, or that the real one lacks, and can choose the wrong order.", "r²SCAN's large moments on Mn made several metals' volumes over 5% too large in our tests."], "values": {"mean_charges_e": {"Mn": 0.8, "Pd": -0.67, "Zn": 0.42}, "charges_of_unlike_sites_e": {"Pd1": -0.6, "Pd2": -0.71}, "mean_basin_volumes_Å3": {"Mn": 11.3, "Pd": 17.5, "Zn": 11.6}}, "structure": {"cell": {"a": 4.547, "b": 2.866, "c": 6.73, "beta": 98.05}, "sites": [["Mn", "2m", 0.1584, 0, 0.3395], ["Pd", "1b", 0, 0.5, 0], ["Pd", "2n", 0.3468, 0.5, 0.6731], ["Zn", "1d", 0.5, 0, 0]], "relaxed_in": "r²SCAN", "starting_structure": "a calculated one from the Alexandria database"}, "ground_state": {"method": "r²SCAN", "program": "our DFT code", "energy_above_hull_meV_per_atom": 12, "magnetic_order": "antiferromagnetic"}, "notes_on_the_results": {"notes": ["The remaining notes are on the crystal's structure and ground state.", "The crystal's relaxation began in space group Cmmm with 6 atoms in the primitive cell, and didn't keep that symmetry."]}, "run_times": {"this_property": ["Our DFT code, r²SCAN single point with Bader charges (12 atoms, 486 k-points, spin-polarised): 35 s on 16 vCPUs (AMD EPYC)."]}}